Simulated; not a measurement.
{"formula": "Ag2ZnZr2F14", "space_group": "C2/m", "property": "Bader charges", "method": {"name": "r²SCAN, with Bader's analysis of the density", "program": "our DFT code", "known_error": "In our tests on over 100 crystals, our DFT code's and VASP's mean charges of an element differed by 0.01 e in the median, and by about 0.3 e at most, in perchlorates, where our DFT code's match a calculation with all the electrons."}, "notes": ["Sites are numbered by element in the order of the structure's list, and are given only where an element's atoms differ by 0.05 e or more.", "A Bader charge is not an oxidation state: in a salt it's usually smaller, and in an alloy it also counts how the atoms share the space.", "Our own script averages the atoms' charges, and gives any maximum of the density on a bond between two like atoms of a non-metal or metalloid to those atoms.", "The remaining notes are on the crystal's structure and ground state.", "r²SCAN can choose the wrong magnetic order, or give one to a crystal that really has none."], "caution": "The crystal's structure or ground state is in some doubt; see the notes after the results.", "structure": {"cell": {"a": 9.021, "b": 6.643, "c": 9.157, "beta": 91}, "sites": [["Ag", "4i", 0.1915, 0, 0.3881], ["Zn", "2a", 0, 0, 0], ["Zr", "4i", 0.392, 0, 0.7946], ["F", "2b", 0, 0.5, 0], ["F", "2c", 0, 0, 0.5], ["F", "4i", 0.1926, 0, 0.8866], ["F", "4i", 0.4011, 0, 0.2871], ["F", "8j", 0.0847, 0.202, 0.1428], ["F", "8j", 0.1835, 0.32, 0.3796]], "relaxed_in": "r²SCAN", "starting_structure": "a calculated one from the Materials Project"}, "values": {"mean_charges_e": {"Ag": 1.33, "Zn": 1.57, "Zr": 2.91, "F": -0.72}, "charges_of_unlike_sites_e": {"F1": -0.75, "F2": -0.58, "F3": -0.74, "F4": -0.71, "F5": -0.75, "F6": -0.69}, "mean_basin_volumes_Å3": {"Ag": 15.3, "Zn": 8.5, "Zr": 9.5, "F": 15.1}}, "ground_state": {"method": "r²SCAN", "program": "our DFT code", "energy_above_hull_meV_per_atom": 7, "magnetic_order": "antiferromagnetic"}, "notes_on_the_results": {"notes": ["The remaining notes are on the crystal's structure and ground state.", "Without a U, the gap in r²SCAN of a compound with moments on an open d shell can be several times too narrow."]}, "run_times": {"this_property": ["Our DFT code, r²SCAN single point with Bader charges (38 atoms, 64 k-points, spin-polarised): 11 min on 4 vCPUs (Intel Xeon)."]}}